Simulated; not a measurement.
{"formula": "Tl2UV2S6", "space_group": "C2/m", "property": "refractive index and optical absorption", "method": {"name": "r²SCAN by independent particles, moved to HSE06's gap, without excitons, local fields, phonons or spin–orbit coupling", "program": "dft", "known_error": "We have no test on magnets, and in our tests on 54 other crystals with direct gaps over 1.2 eV, it missed the refractive index measured below the gap by 3% on average."}, "notes": ["Spin–orbit coupling, which is left out, splits a partly filled f shell, and may change the gap and this spectrum markedly.", "HSE06 can open a false gap in a magnetic chalcogenide, pnictide or intermetallic compound of V, Cr, Fe, Co or Ni that is really a metal, or make a real gap far too wide: in one of our tests three times the measured one.", "The onsets share the error of HSE06's gap. We have no test on such magnets, and in our tests on four magnetic dioxides of actinides HSE06 missed the measured gap by 0.3 eV on average.", "Coordinates of k are in the reciprocal axes of the conventional cell.", "The remaining notes are on the crystal's structure and ground state.", "A partly filled 5f shell has several states in r²SCAN, and a calculation can end in one that is up to 0.1 eV per atom above the lowest, with another gap and another ranking of the magnetic orders.", "The ground state's moments on uranium are the spins alone, without the orbital moments that spin–orbit coupling brings. The real moments on uranium, and their order, may be quite different, or they may vanish.", "r²SCAN puts the filled 5f levels of uranium too high and the empty ones too low, so the real gap may be much wider than r²SCAN's.", "r²SCAN can choose the wrong magnetic order, or give one to a crystal that really has none."], "caution": "The crystal's structure or ground state is in some doubt; see the notes after the results.", "structure": {"cell": {"a": 6.388, "b": 10.826, "c": 7.868, "beta": 104.22}, "sites": [["Tl", "4g", 0, 0.1684, 0], ["U", "2c", 0, 0, 0.5], ["V", "4h", 0, 0.3437, 0.5], ["S", "4i", 0.2934, 0, 0.307], ["S", "8j", 0.2301, 0.1781, 0.6805]], "relaxed_in": "r²SCAN", "starting_structure": "a calculated one from the Alexandria database"}, "values": {"refractive_index_at_long_wavelengths": 3.28, "electronic_permittivity": 10.8, "refractive_index_at_589_nm": 2.95, "refractive_index_at_589_nm_by_polarisation": {"along b": 2.77, "at 8° from c": 2.81, "nearly perpendicular to the bc plane": 3.29}, "birefringence_at_long_wavelengths": 1.021, "birefringence_at_589_nm": 0.522, "abbe_number": null, "onset_of_direct_absorption_at_1_per_μm_eV": 0.86, "onset_above_band_gap_eV": 0.12, "onset_of_direct_absorption_at_10_per_μm_eV": 0.91, "direct_absorption_at_589_nm_per_μm": 23, "efficiency_of_an_ideal_solar_cell_0.5_μm_thick_by_direct_absorption_percent": 22.1}, "ground_state": {"method": "r²SCAN", "program": "dft", "energy_above_hull_meV_per_atom": 0, "magnetic_order": "ferromagnetic", "kind_of_order_is_decided_in_this_method": false}, "notes_on_the_results": {"notes": ["Every transition is moved up by 0.53 eV, which makes the least direct gap 0.86 eV, as in HSE06. The band gap in HSE06 is 0.74 eV, and without phonons nothing is absorbed between the two.", "The transition across r²SCAN's least direct gap, at a point near k = (0.29, 0, −0.19), is weak: its Kane energy 2|p|²/m is 0.16 eV, as a mean over polarisations. The first transition at that point whose mean Kane energy is 1 eV or more lies 2.93 eV higher. But absorption is strong just above that gap, so the transition across the least direct gap doesn't describe the edge.", "Some polarisation reaches 1 per μm at 0.86 eV, and at 1.19 eV all of them do, a spread of 0.33 eV. The first polarisation lies along b and the last at 5° from c, 90° apart.", "Up to 8 eV, the mean ε₂, smoothed by 0.1 eV, has peaks of 7.9 at 1.0 eV, 6.3 at 2.1 eV and 11 at 4.9 eV.", "Light of 589 nm lies above the direct gap, so the index there is the real part of a complex one, which we haven't tested and which can change fast with the wavelength. The mean index doesn't rise from 656 nm to 486, where it is 3.31 and 2.38, so it has no Abbe number.", "Sunlight (AM1.5G) offers 58.2 mA/cm² above the band gap of 0.74 eV, of which a film 500 nm thick on a mirror, with no reflection at its front, absorbs 52.1 by direct transitions. With only the radiative loss of a perfect absorber with that gap, a film's efficiency would be 22.1%. That is as uncertain as the absorption near the edge.", "The shift exceeds the gap that it corrects, so the strength of the absorption near the edge is uncertain. Where that absorption is strong, the index is uncertain too, even at long wavelengths. In a magnet one shift for all transitions is crude, and those within an ion's own shell, which colour many such crystals, are missing. With Tl and uranium, spin–orbit coupling could lower the edge by anything from almost nothing to about 1.2 eV, and no value from this spectrum is corrected for that. If p, d or f levels of Tl and uranium form a band edge, spin–orbit coupling mixes them, which can brighten a weak or forbidden transition, though not one that parity forbids, and can shrink the spread between polarisations. r²SCAN misplaces the f levels of uranium, so the transitions from or to them are unreliable.", "The remaining notes are on the crystal's structure and ground state.", "The magnetic order is undecided, since the lowest states are too close to rank with confidence.", "The gap depends on the order: in r²SCAN and on the same k-points, another state, with opposed spins and no net moment, has a gap that is 0.08 eV wider."]}, "run_times": {"this_property": ["HSE06 single point with band energies, 5 runs (11 atoms, 30 k-points, spin-polarised): from 5.0 min (bands at 9 k-points) to 8.5 min (bands at 14 k-points) on 16 vCPUs (Intel Xeon), summing to 33 min.", "PBEsol+U single point, 2 runs (11 atoms, 12 k-points, spin-polarised): 13 to 94 s each on 4 vCPUs (Intel Xeon).", "PBEsol+U search for the lowest filling of the orbitals (11 atoms, 12 k-points, spin-polarised, light settings): 2.2 min on 4 vCPUs (Intel Xeon).", "r²SCAN single point with independent-particle optics, 2 runs (11 atoms, 192 k-points, spin-polarised): 46 s (1 k-point for the optics, 37 empty bands) and 7.0 min (71 empty bands, k·p interpolation between the k-points) on 16 vCPUs (Intel Xeon).", "Together these used 11 vCPU-hours."]}}